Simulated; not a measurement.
{"formula": "La2NiInO6", "space_group": "P2_1/c", "property": "Bader charges", "method": {"name": "r²SCAN+U (U = 2.4 eV on Ni), with Bader's analysis of the density", "program": "our DFT code", "known_error": "In our tests on over 100 crystals, our DFT code's and VASP's mean charges of an element differed by 0.01 e in the median, and by about 0.3 e at most, in perchlorates, where our DFT code's match a calculation with all the electrons."}, "notes": ["Sites are numbered by element in the order of the structure's list, and are given only where an element's atoms differ by 0.05 e or more.", "A Bader charge is not an oxidation state: in a salt it's usually smaller, and in an alloy it also counts how the atoms share the space.", "Our own script averages the atoms' charges, and gives any maximum of the density on a bond between two like atoms of a non-metal or metalloid to those atoms.", "The remaining notes are on the crystal's structure and ground state.", "In our tests on oxides, the gap in r²SCAN with a U missed measured ones by 0.5 eV on average, and was about as often too wide as too narrow.", "r²SCAN+U can choose the wrong magnetic order, or give one to a crystal that really has none."], "values": {"mean_charges_e": {"La": 2.15, "Ni": 1.46, "In": 1.92, "O": -1.28}, "charges_of_unlike_sites_e": {"O1": -1.26, "O2": -1.26, "O3": -1.32}, "mean_basin_volumes_Å3": {"La": 17.8, "Ni": 7.7, "In": 10.9, "O": 12.4}}, "structure": {"cell": {"a": 5.577, "b": 5.589, "c": 9.772, "beta": 122.52}, "sites": [["La", "4e", 0.2329, 0.0387, 0.7455], ["Ni", "2a", 0, 0, 0], ["In", "2d", 0.5, 0, 0.5], ["O", "4e", 0.1466, 0.2263, 0.4501], ["O", "4e", 0.2161, 0.7014, 0.4471], ["O", "4e", 0.3424, 0.0218, 0.2501]], "relaxed_in": "r²SCAN+U (U = 2.4 eV on Ni)", "starting_structure": "a calculated one from the Alexandria database"}, "ground_state": {"method": "r²SCAN+U", "program": "our DFT code", "energy_above_hull_meV_per_atom": 52, "magnetic_order": "ferromagnetic"}, "notes_on_the_results": {"notes": ["The remaining notes are on the crystal's structure and ground state.", "The gap depends on the magnetic order: on the k-points of the final runs in r²SCAN+U, an order with opposed spins at +6.0 meV per Ni has a gap about 0.4 eV wider than the given order's."]}, "run_times": {"this_property": ["Our DFT code, r²SCAN+U single point with Bader charges (20 atoms, 192 k-points, spin-polarised): 68 s on 16 vCPUs (AMD EPYC)."]}}